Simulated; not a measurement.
{"material": "monolayer InSe on ZrSiSe", "family": "contacts to monolayer semiconductors", "design": {"channel": "InSe", "contact": "ZrSiSe", "face": null}, "system": "monolayer InSe on ZrSiSe", "channel": "InSe", "contact": "ZrSiSe", "contact_structure": "ZrSiS type", "contact_face": "(001)", "method": "One unstrained sheet on a slab of the contact, relaxed in r²SCAN+rVV10 by our DFT code, with 0.1 eV of Gaussian smearing, from a structure that the learned potential PET-MAD had chosen and relaxed. The free sheet's HSE06 band edges, with spin–orbit shifts from r²SCAN in VASP, are placed by the electrostatic potential at the sheet's innermost atoms. The values are the cells' weighted mean.", "check_against_measurements": {"summary": "Against published spectra of 18 monolayers on clean conductors (such as those of Bruix et al.), hole barriers were 0.20 eV off (root mean square, and 0.64 at worst), and the change from one channel to another 0.13 eV off, while three monolayer transistors' electron barriers (Xing et al. and Liu et al.) were 0.16 to 0.63 eV under the calculated ones. The change from one contact to another is much less sure: in those spectra it was 0.23 eV off, no better than predicting no change (0.20), and in devices, mostly of thicker flakes that were calculated as one sheet, it was 0.34 eV off against 0.42, a gain that rests on one laboratory's series, with only 5 of 14 large calculated changes measured at half their size or more. One more measured contact gave no result, as its relaxation didn't settle. A later comparison, with one spectrum each of MoSSe, WSSe, PtTe₂, phosphorene, arsenene and PbI₂ (such as that of Sakano et al.), was worse: their hole barriers were 0.38 eV off (0.73 for phosphorene), and a change of channel 0.41 eV, against 0.73 for predicting none. Beyond those, only the dichalcogenides of Mo and W, PtSe₂, InSe and GaSe were compared. The other properties, the metallic compounds and most of the other contacts weren't.", "properties": {"electron barrier": {"bar": "missed, with an error of 0.23 eV in a change of contact in spectra, against 0.20 for predicting no change, though it met the bar in devices and, over all the spectra, for a change of channel", "least_change_taken_as_resolved": "0.45 eV"}, "hole barrier": {"bar": "missed, with an error of 0.23 eV in a change of contact in spectra, against 0.20 for predicting no change, though it met the bar in devices and, over all the spectra, for a change of channel", "least_change_taken_as_resolved": "0.45 eV"}}, "failed": {"a barrier's change between two contacts, against spectra": "an error in a change of 0.23 eV, against a bar of 0.40 and 0.20 for predicting no change, though it beat that against devices"}}, "limits": "This is an ideal, clean and static contact to an undoped sheet, unlike a metal that is evaporated straight onto one. The free sheet's edges are moved rigidly, which leaves out the contact's screening of the gap and the mixing of their states. Barriers read from transistors can be far lower. Only pure Fe, Co and Ni have spin, and no charge density wave is looked for, though a contact's free top layer can relax into one. The sheet can shift one thin slab's work function by up to about 0.3 eV.", "definitions": "The electron barrier is the sheet's conduction edge less the Fermi level, and the hole barrier the Fermi level less its valence edge. The spacing is between the two facing planes of atoms. The work of separation parts the two without letting either relax.", "free_sheet": {"structure": "GaSe type", "lattice_A": [4.007, 4.007], "ionisation_energy_eV": 6.473, "electron_affinity_eV": 4.061}, "values": {"electron_barrier_eV": 0.812, "hole_barrier_eV": 1.6, "work_function_of_slab_underside_eV": 4.866, "vacuum_level_change_on_adding_sheet_eV": 0.015, "rigid_work_of_separation_J_per_m2": 0.283, "spacing_between_outer_planes_A": 3.237}, "cells": [{"contact_thickness": "2 layers", "contact_strains": [-0.0296, -0.0396], "area_A2": 97.34, "weight": 1, "values": {"electron_barrier_eV": 0.812, "hole_barrier_eV": 1.6, "work_function_of_slab_underside_eV": 4.866, "vacuum_level_change_on_adding_sheet_eV": 0.015, "rigid_work_of_separation_J_per_m2": 0.283, "spacing_between_outer_planes_A": 3.237}, "largest_force_eV_per_A": 0.037, "structure_from_learned_potential": {"cell_A": [[0.0, 6.941, 0.0], [-14.025, -3.47, 0.0], [0.0, 0.0, 38.766]], "symbols": ["In", "In", "Se", "Se", "In", "In", "Se", "Se", "In", "In", "Se", "Se", "In", "In", "Se", "Se", "In", "In", "Se", "Se", "In", "In", "Se", "Se", "In", "In", "Se", "Se", "Se", "Se", "Se", "Se", "Se", "Se", "Se", "Se", "Zr", "Zr", "Zr", "Zr", "Zr", "Zr", "Zr", "Zr", "Si", "Si", "Si", "Si", "Si", "Si", "Si", "Si", "Si", "Si", "Si", "Si", "Si", "Si", "Si", "Si", "Zr", "Zr", "Zr", "Zr", "Zr", "Zr", "Zr", "Zr", "Se", "Se", "Se", "Se", "Se", "Se", "Se", "Se", "Se", "Se", "Se", "Se", "Se", "Se", "Se", "Se", "Zr", "Zr", "Zr", "Zr", "Zr", "Zr", "Zr", "Zr", "Si", "Si", "Si", "Si", "Si", "Si", "Si", "Si", "Si", "Si", "Si", "Si", "Si", "Si", "Si", "Si", "Zr", "Zr", "Zr", "Zr", "Zr", "Zr", "Zr", "Zr", "Se", "Se", "Se", "Se", "Se", "Se", "Se", "Se"], "positions_A": [[-12.044, 6.399, 30.467], [-12.039, 6.392, 27.667], [-12.049, 8.706, 31.766], [-12.046, 8.697, 26.371], [-8.034, 6.396, 30.474], [-8.025, 6.384, 27.673], [-8.042, 8.708, 31.765], [-8.046, 8.693, 26.387], [-10.047, 9.859, 30.475], [-10.046, 9.842, 27.674], [-10.043, 12.179, 31.753], [-10.028, 12.162, 26.41], [-4.03, 6.389, 30.474], [-4.023, 6.373, 27.672], [-4.034, 8.708, 31.753], [-4.041, 8.692, 26.407], [-6.042, 9.866, 30.474], [-6.044, 9.854, 27.674], [-6.034, 12.178, 31.765], [-6.023, 12.163, 26.388], [-0.026, 6.386, 30.471], [-0.022, 6.369, 27.67], [-0.026, 8.708, 31.746], [-0.022, 8.692, 26.411], [-2.032, 9.869, 30.466], [-2.03, 9.862, 27.666], [-2.028, 12.176, 31.765], [-2.023, 12.167, 26.371], [0.0, -0.002, 23.133], [-3.507, -0.001, 23.133], [-7.014, -0.0, 23.132], [-10.52, 0.001, 23.131], [-0.0, 3.472, 23.13], [-3.505, 3.471, 23.13], [-7.011, 3.47, 23.131], [-10.518, 3.469, 23.132], [-1.752, 1.735, 21.933], [-5.259, 1.735, 21.934], [-8.766, 1.735, 21.934], [-12.272, 1.736, 21.934], [-1.752, 5.206, 21.934], [-5.257, 5.206, 21.934], [-8.764, -1.735, 21.934], [-12.271, -1.735, 21.932], [-1.754, -0.0, 19.763], [-5.26, -0.0, 19.763], [-8.767, -0.0, 19.763], [-12.273, -0.0, 19.763], [-1.754, 3.47, 19.763], [-5.26, 3.47, 19.763], [-8.766, 3.47, 19.763], [-12.273, 3.47, 19.763], [-0.001, 1.735, 19.768], [-3.507, 1.735, 19.768], [-7.014, 1.735, 19.768], [-10.52, 1.735, 19.768], [-0.001, 5.206, 19.768], [-3.507, 5.206, 19.768], [-7.013, -1.735, 19.768], [-10.52, -1.735, 19.768], [0.0, 0.0, 17.591], [-3.506, 0.0, 17.591], [-7.012, 0.0, 17.591], [-10.519, 0.0, 17.591], [0.0, 3.47, 17.591], [-3.506, 3.47, 17.591], [-7.012, 3.47, 17.591], [-10.519, 3.47, 17.591], [-1.753, 1.735, 16.421], [-5.259, 1.735, 16.421], [-8.766, 1.735, 16.421], [-12.272, 1.735, 16.421], [-1.753, 5.205, 16.421], [-5.259, 5.205, 16.421], [-8.766, -1.735, 16.421], [-12.272, -1.735, 16.421], [0.0, 0.0, 13.718], [-3.506, 0.0, 13.718], [-7.012, 0.0, 13.718], [-10.519, 0.0, 13.718], [0.0, 3.47, 13.718], [-3.506, 3.47, 13.718], [-7.012, 3.47, 13.718], [-10.519, 3.47, 13.718], [-1.753, 1.735, 12.55], [-5.259, 1.735, 12.55], [-8.766, 1.735, 12.55], [-12.272, 1.735, 12.55], [-1.753, 5.205, 12.55], [-5.259, 5.205, 12.55], [-8.766, -1.735, 12.55], [-12.272, -1.735, 12.55], [-1.753, 0.0, 10.375], [-5.259, 0.0, 10.375], [-8.766, 0.0, 10.375], [-12.272, 0.0, 10.375], [-1.753, 3.47, 10.375], [-5.259, 3.47, 10.375], [-8.766, 3.47, 10.375], [-12.272, 3.47, 10.375], [0.0, 1.735, 10.375], [-3.506, 1.735, 10.375], [-7.012, 1.735, 10.375], [-10.519, 1.735, 10.375], [0.0, 5.205, 10.375], [-3.506, 5.205, 10.375], [-7.012, -1.735, 10.375], [-10.519, -1.735, 10.375], [0.0, 0.0, 8.207], [-3.506, 0.0, 8.207], [-7.012, 0.0, 8.207], [-10.519, 0.0, 8.207], [0.0, 3.47, 8.207], [-3.506, 3.47, 8.207], [-7.012, 3.47, 8.207], [-10.519, 3.47, 8.207], [-1.753, 1.735, 7.0], [-5.259, 1.735, 7.0], [-8.766, 1.735, 7.0], [-12.272, 1.735, 7.0], [-1.753, 5.205, 7.0], [-5.259, 5.205, 7.0], [-8.766, -1.735, 7.0], [-12.272, -1.735, 7.0]]}, "structure_after_dft": {"cell_A": [[0.0, 6.941, 0.0], [-14.025, -3.47, 0.0], [0.0, 0.0, 38.766]], "symbols": ["In", "In", "Se", "Se", "In", "In", "Se", "Se", "In", "In", "Se", "Se", "In", "In", "Se", "Se", "In", "In", "Se", "Se", "In", "In", "Se", "Se", "In", "In", "Se", "Se", "Se", "Se", "Se", "Se", "Se", "Se", "Se", "Se", "Zr", "Zr", "Zr", "Zr", "Zr", "Zr", "Zr", "Zr", "Si", "Si", "Si", "Si", "Si", "Si", "Si", "Si", "Si", "Si", "Si", "Si", "Si", "Si", "Si", "Si", "Zr", "Zr", "Zr", "Zr", "Zr", "Zr", "Zr", "Zr", "Se", "Se", "Se", "Se", "Se", "Se", "Se", "Se", "Se", "Se", "Se", "Se", "Se", "Se", "Se", "Se", "Zr", "Zr", "Zr", "Zr", "Zr", "Zr", "Zr", "Zr", "Si", "Si", "Si", "Si", "Si", "Si", "Si", "Si", "Si", "Si", "Si", "Si", "Si", "Si", "Si", "Si", "Zr", "Zr", "Zr", "Zr", "Zr", "Zr", "Zr", "Zr", "Se", "Se", "Se", "Se", "Se", "Se", "Se", "Se"], "positions_A": [[-11.981, 6.428, 30.367], [-11.978, 6.431, 27.579], [-11.987, 8.731, 31.661], [-12.001, 8.726, 26.273], [-7.97, 6.413, 30.352], [-7.963, 6.413, 27.568], [-7.988, 8.722, 31.634], [-8.002, 8.721, 26.286], [-9.993, 9.875, 30.36], [-10.0, 9.87, 27.572], [-9.977, 12.195, 31.622], [-9.974, 12.192, 26.319], [-3.962, 6.403, 30.362], [-3.956, 6.398, 27.574], [-3.983, 8.726, 31.619], [-3.981, 8.722, 26.325], [-5.993, 9.884, 30.351], [-5.998, 9.884, 27.567], [-5.974, 12.193, 31.632], [-5.959, 12.193, 26.286], [0.033, 6.404, 30.376], [0.034, 6.396, 27.585], [0.034, 8.732, 31.628], [0.034, 8.722, 26.341], [-1.974, 9.9, 30.368], [-1.974, 9.904, 27.581], [-1.968, 12.201, 31.664], [-1.959, 12.197, 26.272], [0.0, 0.003, 23.067], [-3.504, 0.001, 23.065], [-7.013, 0.003, 23.062], [-10.519, 0.005, 23.062], [0.001, 3.478, 23.064], [-3.505, 3.476, 23.062], [-7.011, 3.474, 23.061], [-10.516, 3.472, 23.065], [-1.753, 1.738, 21.873], [-5.26, 1.737, 21.872], [-8.767, 1.738, 21.871], [-12.272, 1.739, 21.873], [-1.752, 5.209, 21.872], [-5.257, 5.208, 21.872], [-8.763, -1.733, 21.872], [-12.271, -1.732, 21.874], [-1.753, 0.002, 19.695], [-5.259, 0.002, 19.694], [-8.766, 0.001, 19.694], [-12.272, 0.002, 19.695], [-1.753, 3.472, 19.695], [-5.259, 3.472, 19.694], [-8.765, 3.472, 19.694], [-12.272, 3.472, 19.695], [0.0, 1.737, 19.702], [-3.506, 1.736, 19.701], [-7.012, 1.736, 19.701], [-10.519, 1.736, 19.701], [0.0, 5.207, 19.701], [-3.506, 5.207, 19.701], [-7.012, -1.734, 19.701], [-10.518, -1.734, 19.701], [0.0, 0.0, 17.516], [-3.506, 0.0, 17.516], [-7.012, 0.0, 17.516], [-10.519, 0.0, 17.516], [0.0, 3.47, 17.516], [-3.506, 3.47, 17.516], [-7.012, 3.47, 17.516], [-10.519, 3.47, 17.516], [-1.753, 1.735, 16.375], [-5.259, 1.735, 16.375], [-8.766, 1.735, 16.375], [-12.272, 1.735, 16.375], [-1.753, 5.205, 16.375], [-5.259, 5.205, 16.375], [-8.766, -1.735, 16.375], [-12.272, -1.735, 16.375], [0.0, 0.0, 13.873], [-3.506, 0.0, 13.873], [-7.012, 0.0, 13.873], [-10.519, 0.0, 13.873], [0.0, 3.47, 13.873], [-3.506, 3.47, 13.873], [-7.012, 3.47, 13.873], [-10.519, 3.47, 13.873], [-1.753, 1.735, 12.732], [-5.259, 1.735, 12.732], [-8.766, 1.735, 12.732], [-12.272, 1.735, 12.732], [-1.753, 5.205, 12.732], [-5.259, 5.205, 12.732], [-8.766, -1.735, 12.732], [-12.272, -1.735, 12.732], [-1.753, 0.0, 10.551], [-5.259, 0.0, 10.551], [-8.766, 0.0, 10.551], [-12.272, 0.0, 10.551], [-1.753, 3.47, 10.551], [-5.259, 3.47, 10.551], [-8.766, 3.47, 10.551], [-12.272, 3.47, 10.551], [0.0, 1.735, 10.551], [-3.506, 1.735, 10.551], [-7.012, 1.735, 10.551], [-10.519, 1.735, 10.551], [0.0, 5.205, 10.551], [-3.506, 5.205, 10.551], [-7.012, -1.735, 10.551], [-10.519, -1.735, 10.551], [0.0, 0.0, 8.376], [-3.506, 0.0, 8.376], [-7.012, 0.0, 8.376], [-10.519, 0.0, 8.376], [0.0, 3.47, 8.376], [-3.506, 3.47, 8.376], [-7.012, 3.47, 8.376], [-10.519, 3.47, 8.376], [-1.753, 1.735, 7.183], [-5.259, 1.735, 7.183], [-8.766, 1.735, 7.183], [-12.272, 1.735, 7.183], [-1.753, 5.205, 7.183], [-5.259, 5.205, 7.183], [-8.766, -1.735, 7.183], [-12.272, -1.735, 7.183]]}}], "run_times": ["starting structure from the learned potential PET-MAD (124 atoms): 53 s on 16 vCPUs (AMD EPYC).", "r²SCAN+rVV10 relaxation in our DFT code (124 atoms): 973 s on 60 vCPUs (Intel Xeon).", "r²SCAN+rVV10 single point in our DFT code (124 atoms): 354 s on 60 vCPUs (Intel Xeon).", "r²SCAN+rVV10 single points on the whole and its two parts in our DFT code (124 atoms): 301 s on 60 vCPUs (Intel Xeon)."]}